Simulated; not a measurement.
{"material": "amorphous Be₀.₉Ga₀.₁O₁.₀₅ on GaN", "family": "amorphous insulators on GaN and silicon carbide", "design": {"channel": "GaN", "host": "Be", "guest": "Ga", "share": 0.1, "nitrogen": 0}, "what": "one periodic stack of amorphous Be₀.₉Ga₀.₁O₁.₀₅ and GaN(0001), with two interfaces", "formula": "Be68Ga128H18N120O89", "method": "Quenched from the melt with the learned potential PET-MAD, and partly relaxed in r²SCAN with the channel's inner planes held. The barriers use this stack's line-up, HSE06 edges for the channel, and dielectric-dependent PBE0 edges for the vibrating glass. The channel is two mirrored halves, whose backs are capped with hydrogen and face each other across a gap.", "check_against_measurements": {"summary": "Barriers for holes were compared with 18 photoemission values from three groups, mostly of simple oxides on GaN. A change of insulator within one group's values was 0.63 eV off, against 1.03 eV for predicting no change, but among the metal oxides alone it was hardly better than predicting no change. Barriers for electrons failed the same check (1.6 eV off, no better than no change), and oxynitrides, the interface's own dipole and the other properties are unchecked.", "properties": {"barrier for holes": {"bar": "missed, with an error in a change of 0.63 eV, where 0.5 was allowed and predicting no change gives 1.03", "least_change_taken_as_resolved": "0.65 eV"}}, "failed": {"barrier for electrons": "an error in a change of 1.63 eV, against a bar of 0.50 and 1.60 for predicting no change"}}, "known_limit": "Against 12 measured cases on GaN and SiC, ten of this method's conduction edges were within about 0.8 eV, as often high as low. MgO's was about 3 eV too low, and that of an oxide of Al and Ti 1.5 eV too high. So a change in the barrier for electrons between insulators was no better than predicting none.", "caveats": ["By our own rule, a cell is partly crystallised if its cations' strongest Bragg peak is over half a perfect crystal's. Glassy ones have 0.15 to 0.4 of it, and some lie between.", "The hybrid's gaps of these glasses can miss those of real films by about 2 eV either way. Silica's is 9.9 eV against a measured 8.9 (Afanas'ev and Stesmans, 2000), and MgO's barriers on GaN are 2.3 eV for holes and 0.1 for electrons, against a measured 1.2 and 2.8 (Supardan and colleagues, 2019)."], "quench_ps": 14.4, "partly_crystallised": false, "strongest_bragg_peak_of_the_cations": 0.151, "barriers_ev": {"electrons": 2.626, "holes": 1.665}, "r2scan_gap_at_one_k_point_ev": 2.297, "largest_force_left_ev_angstrom": 0.074, "structure_from_learned_potential": {"lattice_angstrom": [[9.567, 5.524, 0.0], [-9.567, 5.524, 0.0], [0.0, 0.0, 45.552]], "sites_fractional": [["Ga", 0.9987, 0.4965, 0.614], ["Ga", 0.1729, 0.8241, 0.6178], ["Ga", 0.9992, 0.998, 0.6155], ["Ga", 0.1597, 0.3318, 0.6186], ["Ga", 0.341, 0.6678, 0.6158], ["Ga", 0.3315, 0.1628, 0.6173], ["Ga", 0.5022, 0.4942, 0.6138], ["Ga", 0.6709, 0.8315, 0.6139], ["Ga", 0.5015, 0.9955, 0.6136], ["Ga", 0.6661, 0.323, 0.6169], ["Ga", 0.8368, 0.6697, 0.6131], ["Ga", 0.8312, 0.1626, 0.6142], ["N", 0.1701, 0.6601, 0.6012], ["N", 0.3325, 0.9969, 0.603], ["N", 0.1662, 0.1673, 0.6036], ["N", 0.3318, 0.4938, 0.6038], ["N", 0.5038, 0.8302, 0.5997], ["N", 0.5, 0.3242, 0.6019], ["N", 0.6662, 0.6635, 0.6004], ["N", 0.8348, 0.9978, 0.6004], ["N", 0.6668, 0.1635, 0.6002], ["N", 0.8288, 0.4968, 0.6024], ["N", 0.0089, 0.8341, 0.6027], ["N", 0.9982, 0.3291, 0.6009], ["Ga", 0.1675, 0.6664, 0.5588], ["Ga", 0.3328, 0.9997, 0.5595], ["Ga", 0.1669, 0.1675, 0.5598], ["Ga", 0.3322, 0.499, 0.5596], ["Ga", 0.5004, 0.8328, 0.558], ["Ga", 0.5002, 0.3311, 0.5591], ["Ga", 0.6663, 0.6666, 0.558], ["Ga", 0.8334, 0.9999, 0.5582], ["Ga", 0.6669, 0.1667, 0.5582], ["Ga", 0.832, 0.4987, 0.559], ["Ga", 0.0023, 0.8342, 0.5591], ["Ga", 0.0002, 0.3326, 0.5586], ["N", 0.0, 0.5, 0.5449], ["N", 0.1667, 0.8333, 0.5449], ["N", 0.0, 0.0, 0.5449], ["N", 0.1667, 0.3333, 0.5449], ["N", 0.3333, 0.6667, 0.5449], ["N", 0.3333, 0.1667, 0.5449], ["N", 0.5, 0.5, 0.5449], ["N", 0.6667, 0.8333, 0.5449], ["N", 0.5, 0.0, 0.5449], ["N", 0.6667, 0.3333, 0.5449], ["N", 0.8333, 0.6667, 0.5449], ["N", 0.8333, 0.1667, 0.5449], ["Ga", 0.0, 0.5, 0.5019], ["Ga", 0.1667, 0.8333, 0.5019], ["Ga", 0.0, 0.0, 0.5019], ["Ga", 0.1667, 0.3333, 0.5019], ["Ga", 0.3333, 0.6667, 0.5019], ["Ga", 0.3333, 0.1667, 0.5019], ["Ga", 0.5, 0.5, 0.5019], ["Ga", 0.6667, 0.8333, 0.5019], ["Ga", 0.5, 0.0, 0.5019], ["Ga", 0.6667, 0.3333, 0.5019], ["Ga", 0.8333, 0.6667, 0.5019], ["Ga", 0.8333, 0.1667, 0.5019], ["N", 0.1667, 0.6667, 0.4879], ["N", 0.3333, 1.0, 0.4879], ["N", 0.1667, 0.1667, 0.4879], ["N", 0.3333, 0.5, 0.4879], ["N", 0.5, 0.8333, 0.4879], ["N", 0.5, 0.3333, 0.4879], ["N", 0.6667, 0.6667, 0.4879], ["N", 0.8333, 1.0, 0.4879], ["N", 0.6667, 0.1667, 0.4879], ["N", 0.8333, 0.5, 0.4879], ["N", 0.0, 0.8333, 0.4879], ["N", 1.0, 0.3333, 0.4879], ["Ga", 0.1667, 0.6667, 0.4449], ["Ga", 0.3333, 1.0, 0.4449], ["Ga", 0.1667, 0.1667, 0.4449], ["Ga", 0.3333, 0.5, 0.4449], ["Ga", 0.5, 0.8333, 0.4449], ["Ga", 0.5, 0.3333, 0.4449], ["Ga", 0.6667, 0.6667, 0.4449], ["Ga", 0.8333, 1.0, 0.4449], ["Ga", 0.6667, 0.1667, 0.4449], ["Ga", 0.8333, 0.5, 0.4449], ["Ga", 0.0, 0.8333, 0.4449], ["Ga", 1.0, 0.3333, 0.4449], ["N", 0.0, 0.5, 0.4309], ["N", 0.1667, 0.8333, 0.4309], ["N", 0.0, 0.0, 0.4309], ["N", 0.1667, 0.3333, 0.4309], ["N", 0.3333, 0.6667, 0.4309], ["N", 0.3333, 0.1667, 0.4309], ["N", 0.5, 0.5, 0.4309], ["N", 0.6667, 0.8333, 0.4309], ["N", 0.5, 0.0, 0.4309], ["N", 0.6667, 0.3333, 0.4309], ["N", 0.8333, 0.6667, 0.4309], ["N", 0.8333, 0.1667, 0.4309], ["Ga", 0.0, 0.5, 0.3879], ["Ga", 0.1667, 0.8333, 0.3879], ["Ga", 0.0, 0.0, 0.3879], ["Ga", 0.1667, 0.3333, 0.3879], ["Ga", 0.3333, 0.6667, 0.3879], ["Ga", 0.3333, 0.1667, 0.3879], ["Ga", 0.5, 0.5, 0.3879], ["Ga", 0.6667, 0.8333, 0.3879], ["Ga", 0.5, 0.0, 0.3879], ["Ga", 0.6667, 0.3333, 0.3879], ["Ga", 0.8333, 0.6667, 0.3879], ["Ga", 0.8333, 0.1667, 0.3879], ["N", 0.1667, 0.6667, 0.3738], ["N", 0.3333, 1.0, 0.3738], ["N", 0.1667, 0.1667, 0.3738], ["N", 0.3333, 0.5, 0.3738], ["N", 0.5, 0.8333, 0.3738], ["N", 0.5, 0.3333, 0.3738], ["N", 0.6667, 0.6667, 0.3738], ["N", 0.8333, 1.0, 0.3738], ["N", 0.6667, 0.1667, 0.3738], ["N", 0.8333, 0.5, 0.3738], ["N", 0.0, 0.8333, 0.3738], ["N", 1.0, 0.3333, 0.3738], ["H", 0.3333, 1.0, 0.3514], ["H", 0.1667, 0.1667, 0.3514], ["H", 0.3333, 0.5, 0.3514], ["H", 0.5, 0.8333, 0.3514], ["H", 0.6667, 0.6667, 0.3514], ["H", 0.6667, 0.1667, 0.3514], ["H", 0.8333, 0.5, 0.3514], ["H", 0.0, 0.8333, 0.3514], ["H", 1.0, 0.3333, 0.3514], ["Ga", 0.9969, 0.4997, 0.0021], ["Ga", 0.1604, 0.8374, 0.9973], ["Ga", 0.9959, 0.9975, 0.9996], ["Ga", 0.1581, 0.3304, 0.0019], ["Ga", 0.3333, 0.664, 0.0004], ["Ga", 0.3344, 0.169, 0.9997], ["Ga", 0.4901, 0.4942, 0.0011], ["Ga", 0.6635, 0.8357, 0.0027], ["Ga", 0.4908, 0.9961, 0.9988], ["Ga", 0.6651, 0.3367, 0.0003], ["Ga", 0.8174, 0.6623, 0.9978], ["Ga", 0.8329, 0.1679, 0.0012], ["N", 0.1669, 0.6724, 0.0121], ["N", 0.3272, 0.9991, 0.0135], ["N", 0.1643, 0.1636, 0.0131], ["N", 0.3263, 0.4968, 0.0152], ["N", 0.4964, 0.8355, 0.0146], ["N", 0.4967, 0.3325, 0.0154], ["N", 0.6556, 0.6632, 0.0145], ["N", 0.833, 0.0011, 0.0151], ["N", 0.6608, 0.1643, 0.0121], ["N", 0.8306, 0.5044, 0.014], ["N", 0.9899, 0.8267, 0.0124], ["N", 0.9953, 0.3321, 0.0165], ["Ga", 0.1672, 0.6684, 0.0562], ["Ga", 0.3324, 0.9997, 0.0565], ["Ga", 0.1667, 0.166, 0.0566], ["Ga", 0.3328, 0.4999, 0.0575], ["Ga", 0.4995, 0.834, 0.0572], ["Ga", 0.4994, 0.333, 0.0574], ["Ga", 0.6657, 0.6657, 0.0572], ["Ga", 0.8341, 0.0006, 0.0575], ["Ga", 0.6656, 0.1662, 0.0563], ["Ga", 0.8328, 0.501, 0.0568], ["Ga", 0.9986, 0.8318, 0.056], ["Ga", 0.9996, 0.333, 0.0581], ["N", 0.0, 0.5, 0.0711], ["N", 0.1667, 0.8333, 0.0711], ["N", 0.0, 0.0, 0.0711], ["N", 0.1667, 0.3333, 0.0711], ["N", 0.3333, 0.6667, 0.0711], ["N", 0.3333, 0.1667, 0.0711], ["N", 0.5, 0.5, 0.0711], ["N", 0.6667, 0.8333, 0.0711], ["N", 0.5, 0.0, 0.0711], ["N", 0.6667, 0.3333, 0.0711], ["N", 0.8333, 0.6667, 0.0711], ["N", 0.8333, 0.1667, 0.0711], ["Ga", 0.0, 0.5, 0.114], ["Ga", 0.1667, 0.8333, 0.114], ["Ga", 0.0, 0.0, 0.114], ["Ga", 0.1667, 0.3333, 0.114], ["Ga", 0.3333, 0.6667, 0.114], ["Ga", 0.3333, 0.1667, 0.114], ["Ga", 0.5, 0.5, 0.114], ["Ga", 0.6667, 0.8333, 0.114], ["Ga", 0.5, 0.0, 0.114], ["Ga", 0.6667, 0.3333, 0.114], ["Ga", 0.8333, 0.6667, 0.114], ["Ga", 0.8333, 0.1667, 0.114], ["N", 0.1667, 0.6667, 0.1281], ["N", 0.3333, 1.0, 0.1281], ["N", 0.1667, 0.1667, 0.1281], ["N", 0.3333, 0.5, 0.1281], ["N", 0.5, 0.8333, 0.1281], ["N", 0.5, 0.3333, 0.1281], ["N", 0.6667, 0.6667, 0.1281], ["N", 0.8333, 1.0, 0.1281], ["N", 0.6667, 0.1667, 0.1281], ["N", 0.8333, 0.5, 0.1281], ["N", 0.0, 0.8333, 0.1281], ["N", 1.0, 0.3333, 0.1281], ["Ga", 0.1667, 0.6667, 0.171], ["Ga", 0.3333, 1.0, 0.171], ["Ga", 0.1667, 0.1667, 0.171], ["Ga", 0.3333, 0.5, 0.171], ["Ga", 0.5, 0.8333, 0.171], ["Ga", 0.5, 0.3333, 0.171], ["Ga", 0.6667, 0.6667, 0.171], ["Ga", 0.8333, 1.0, 0.171], ["Ga", 0.6667, 0.1667, 0.171], ["Ga", 0.8333, 0.5, 0.171], ["Ga", 0.0, 0.8333, 0.171], ["Ga", 1.0, 0.3333, 0.171], ["N", 0.0, 0.5, 0.1851], ["N", 0.1667, 0.8333, 0.1851], ["N", 0.0, 0.0, 0.1851], ["N", 0.1667, 0.3333, 0.1851], ["N", 0.3333, 0.6667, 0.1851], ["N", 0.3333, 0.1667, 0.1851], ["N", 0.5, 0.5, 0.1851], ["N", 0.6667, 0.8333, 0.1851], ["N", 0.5, 0.0, 0.1851], ["N", 0.6667, 0.3333, 0.1851], ["N", 0.8333, 0.6667, 0.1851], ["N", 0.8333, 0.1667, 0.1851], ["Ga", 0.0, 0.5, 0.2281], ["Ga", 0.1667, 0.8333, 0.2281], ["Ga", 0.0, 0.0, 0.2281], ["Ga", 0.1667, 0.3333, 0.2281], ["Ga", 0.3333, 0.6667, 0.2281], ["Ga", 0.3333, 0.1667, 0.2281], ["Ga", 0.5, 0.5, 0.2281], ["Ga", 0.6667, 0.8333, 0.2281], ["Ga", 0.5, 0.0, 0.2281], ["Ga", 0.6667, 0.3333, 0.2281], ["Ga", 0.8333, 0.6667, 0.2281], ["Ga", 0.8333, 0.1667, 0.2281], ["N", 0.1667, 0.6667, 0.2421], ["N", 0.3333, 1.0, 0.2421], ["N", 0.1667, 0.1667, 0.2421], ["N", 0.3333, 0.5, 0.2421], ["N", 0.5, 0.8333, 0.2421], ["N", 0.5, 0.3333, 0.2421], ["N", 0.6667, 0.6667, 0.2421], ["N", 0.8333, 1.0, 0.2421], ["N", 0.6667, 0.1667, 0.2421], ["N", 0.8333, 0.5, 0.2421], ["N", 0.0, 0.8333, 0.2421], ["N", 1.0, 0.3333, 0.2421], ["H", 0.3333, 1.0, 0.2645], ["H", 0.1667, 0.1667, 0.2645], ["H", 0.3333, 0.5, 0.2645], ["H", 0.5, 0.8333, 0.2645], ["H", 0.6667, 0.6667, 0.2645], ["H", 0.6667, 0.1667, 0.2645], ["H", 0.8333, 0.5, 0.2645], ["H", 0.0, 0.8333, 0.2645], ["H", 1.0, 0.3333, 0.2645], ["O", 0.1449, 0.6483, 0.7425], ["Be", 0.2677, 0.9075, 0.8377], ["Be", 0.6598, 0.797, 0.892], ["O", 0.9401, 0.3033, 0.8584], ["O", 0.3674, 0.7551, 0.9145], ["Be", 0.0794, 0.1275, 0.7305], ["Be", 0.0163, 0.0517, 0.7771], ["O", 0.4793, 0.9117, 0.7641], ["O", 0.7915, 0.9503, 0.9068], ["O", 0.1075, 0.2047, 0.7608], ["O", 0.4436, 0.4466, 0.9609], ["O", 0.3808, 0.0605, 0.8416], ["O", 0.9389, 0.1136, 0.7119], ["Be", 0.215, 0.3574, 0.7579], ["Be", 0.7166, 0.7624, 0.7216], ["Be", 0.5648, 0.525, 0.8006], ["Be", 0.5132, 0.0921, 0.8271], ["Be", 0.1051, 0.3134, 0.8008], ["Be", 0.0036, 0.3167, 0.8901], ["Be", 0.4781, 0.5726, 0.7429], ["Be", 0.5261, 0.8204, 0.7465], ["O", 0.2087, 0.1866, 0.7084], ["O", 0.3973, 0.7126, 0.6547], ["Be", 0.144, 0.8167, 0.6845], ["O", 0.0987, 0.5493, 0.8191], ["O", 0.8421, 0.4191, 0.8252], ["Be", 0.2985, 0.5509, 0.7152], ["Be", 0.7545, 0.6927, 0.842], ["O", 0.9704, 0.3575, 0.9182], ["Be", 0.6228, 0.9467, 0.8496], ["O", 0.7646, 0.7622, 0.8718], ["O", 0.9564, 0.4087, 0.7041], ["O", 0.1573, 0.885, 0.9567], ["O", 0.1649, 0.0575, 0.8605], ["Be", 0.5037, 0.3359, 0.9501], ["Ga", 0.9196, 0.9355, 0.8815], ["Be", 0.4715, 0.9964, 0.7046], ["O", 0.3353, 0.1875, 0.6582], ["O", 0.2906, 0.8306, 0.8111], ["O", 0.867, 0.6827, 0.8226], ["O", 0.133, 0.945, 0.6915], ["Be", 0.0104, 0.9022, 0.7139], ["O", 0.6513, 0.3689, 0.9618], ["Be", 0.401, 0.7742, 0.8826], ["O", 0.8759, 0.0331, 0.7886], ["Be", 0.8221, 0.9818, 0.8196], ["Be", 0.8162, 0.5312, 0.8084], ["Be", 0.3454, 0.0865, 0.7435], ["O", 0.026, 0.7654, 0.7756], ["O", 0.4413, 0.1042, 0.7179], ["O", 0.8531, 0.8073, 0.7016], ["O", 0.6613, 0.8926, 0.8222], ["Be", 0.4959, 0.5107, 0.9223], ["Be", 0.8559, 0.5002, 0.8901], ["O", 0.403, 0.6823, 0.7336], ["Be", 0.8616, 0.1615, 0.7809], ["Be", 0.99, 0.4766, 0.8446], ["Be", 0.8254, 0.8484, 0.6663], ["O", 0.1497, 0.3364, 0.9613], ["Be", 0.3969, 0.8091, 0.9458], ["O", 0.3446, 0.4613, 0.8599], ["O", 0.754, 0.6463, 0.958], ["O", 0.8218, 0.7029, 0.6531], ["O", 0.5416, 0.1442, 0.7942], ["Be", 0.6759, 0.7218, 0.9469], ["O", 0.8208, 0.1567, 0.6551], ["Be", 0.4013, 0.642, 0.9272], ["O", 0.6714, 0.2787, 0.6578], ["O", 0.4994, 0.5794, 0.7761], ["Be", 0.2931, 0.4079, 0.9485], ["Be", 0.5231, 0.2633, 0.7252], ["O", 0.9614, 0.995, 0.6556], ["Be", 0.5916, 0.0662, 0.7721], ["O", 0.8684, 0.1705, 0.9611], ["Be", 0.1099, 0.0801, 0.8305], ["Be", 0.3673, 0.5514, 0.7924], ["O", 0.5405, 0.986, 0.6522], ["O", 0.9181, 0.0364, 0.8484], ["O", 0.6684, 0.461, 0.7891], ["O", 0.275, 0.6727, 0.8617], ["Be", 0.5615, 0.7339, 0.8217], ["Be", 0.9395, 0.4634, 0.9337], ["O", 0.3324, 0.4718, 0.917], ["O", 0.2021, 0.7914, 0.6558], ["Ga", 0.3297, 0.0202, 0.939], ["O", 0.0164, 0.683, 0.6986], ["Be", 0.5693, 0.3563, 0.8879], ["Be", 0.0715, 0.4425, 0.6757], ["O", 0.6347, 0.0942, 0.8451], ["O", 0.5692, 0.4243, 0.918], ["O", 0.273, 0.968, 0.7643], ["Be", 0.3345, 0.5811, 0.8486], ["O", 0.2031, 0.5728, 0.6929], ["O", 0.4832, 0.3528, 0.7028], ["Be", 0.29, 0.7313, 0.6743], ["O", 0.3148, 0.0365, 0.9002], ["Be", 0.2932, 0.7413, 0.7296], ["Be", 0.8822, 0.6811, 0.6889], ["Be", 0.9807, 0.801, 0.8042], ["Be", 0.0444, 0.9092, 0.9398], ["O", 0.1658, 0.8284, 0.8629], ["O", 0.5534, 0.8331, 0.8733], ["O", 0.6857, 0.8511, 0.9625], ["O", 0.6714, 0.3804, 0.7353], ["O", 0.9888, 0.4564, 0.9641], ["O", 0.673, 0.8661, 0.7336], ["Be", 0.7285, 0.5033, 0.9407], ["O", 0.9595, 0.2988, 0.7946], ["Be", 0.0617, 0.5745, 0.7124], ["O", 0.4357, 0.3696, 0.8134], ["Be", 0.0025, 0.3248, 0.9507], ["Be", 0.3433, 0.3096, 0.7211], ["O", 0.9795, 0.9801, 0.9586], ["O", 0.7397, 0.1348, 0.7599], ["Be", 0.2586, 0.3864, 0.8875], ["O", 0.9043, 0.5051, 0.7747], ["Be", 0.399, 0.3682, 0.8461], ["O", 0.8584, 0.5305, 0.9225], ["Be", 0.5421, 0.8467, 0.659], ["Ga", 0.7612, 0.2751, 0.8526], ["Ga", 0.8268, 0.4073, 0.6792], ["O", 0.3753, 0.1837, 0.9589], ["Be", 0.6349, 0.48, 0.7154], ["Be", 0.344, 0.8994, 0.781], ["O", 0.439, 0.9541, 0.9582], ["O", 0.4016, 0.2457, 0.7525], ["Be", 0.6678, 0.1199, 0.6669], ["O", 0.0326, 0.9031, 0.9062], ["O", 0.5723, 0.6756, 0.9198], ["Be", 0.3355, 0.1263, 0.8683], ["O", 0.6146, 0.6318, 0.8264], ["O", 0.6132, 0.6062, 0.7243], ["Ga", 0.4923, 0.2812, 0.7884], ["Ga", 0.9708, 0.1544, 0.6727], ["Be", 0.1604, 0.942, 0.8837], ["O", 0.3909, 0.6539, 0.818], ["O", 0.1272, 0.2304, 0.8253], ["Be", 0.7542, 0.4444, 0.7628], ["Be", 0.0322, 0.2099, 0.8528], ["Ga", 0.7613, 0.0576, 0.7258], ["O", 0.5383, 0.4746, 0.6529], ["O", 0.0371, 0.9714, 0.7446], ["O", 0.9934, 0.5561, 0.873], ["Ga", 0.8346, 0.0068, 0.9445], ["O", 0.7125, 0.3733, 0.878], ["O", 0.1133, 0.3276, 0.6595], ["O", 0.0668, 0.973, 0.802], ["O", 0.6772, 0.8347, 0.6558], ["Be", 0.23, 0.0999, 0.6848], ["Be", 0.963, 0.4381, 0.7987], ["Be", 0.0353, 0.644, 0.7641], ["O", 0.3197, 0.4349, 0.7307], ["Be", 0.6844, 0.5693, 0.6641], ["Be", 0.4543, 0.3312, 0.6698], ["O", 0.638, 0.0654, 0.7002], ["O", 0.9827, 0.4833, 0.6534], ["O", 0.1088, 0.2682, 0.8846], ["O", 0.2255, 0.4404, 0.7843], ["Be", 0.1165, 0.9215, 0.7687], ["O", 0.7502, 0.5251, 0.6891], ["Be", 0.1373, 0.684, 0.8696], ["O", 0.4346, 0.2905, 0.8699], ["O", 0.3427, 0.842, 0.7025], ["O", 0.3763, 0.6738, 0.9612], ["Be", 0.2505, 0.6801, 0.8215]]}, "structure_after_r2scan": {"lattice_angstrom": [[9.567, 5.524, 0.0], [-9.567, 5.524, 0.0], [0.0, 0.0, 45.552]], "sites_fractional": [["Ga", 0.0008, 0.499, 0.6142], ["Ga", 0.1752, 0.8268, 0.6178], ["Ga", 0.001, 0.001, 0.6157], ["Ga", 0.1619, 0.335, 0.6188], ["Ga", 0.3435, 0.671, 0.6162], ["Ga", 0.3337, 0.1657, 0.6175], ["Ga", 0.5044, 0.4965, 0.6141], ["Ga", 0.6724, 0.8342, 0.6143], ["Ga", 0.504, 0.9989, 0.6137], ["Ga", 0.6684, 0.326, 0.6172], ["Ga", 0.8388, 0.6728, 0.6134], ["Ga", 0.8332, 0.1653, 0.6144], ["N", 0.1724, 0.6629, 0.6014], ["N", 0.3346, 0.9997, 0.603], ["N", 0.1683, 0.1702, 0.6037], ["N", 0.3343, 0.4969, 0.604], ["N", 0.5059, 0.8332, 0.5998], ["N", 0.502, 0.3268, 0.6019], ["N", 0.668, 0.6661, 0.6005], ["N", 0.8363, 0.0001, 0.6005], ["N", 0.6693, 0.1667, 0.6003], ["N", 0.831, 0.4998, 0.6025], ["N", 0.0108, 0.8371, 0.6027], ["N", 0.0002, 0.3317, 0.6009], ["Ga", 0.1679, 0.6666, 0.559], ["Ga", 0.3331, 0.0001, 0.5596], ["Ga", 0.1671, 0.1679, 0.56], ["Ga", 0.3324, 0.4993, 0.5598], ["Ga", 0.5007, 0.8332, 0.5581], ["Ga", 0.5004, 0.3314, 0.5592], ["Ga", 0.6664, 0.6669, 0.5582], ["Ga", 0.8334, 0.0002, 0.5584], ["Ga", 0.6672, 0.1671, 0.5583], ["Ga", 0.8321, 0.4991, 0.5591], ["Ga", 0.0026, 0.8347, 0.5593], ["Ga", 0.0004, 0.3329, 0.5587], ["N", 0.0, 0.5, 0.5449], ["N", 0.1667, 0.8333, 0.5449], ["N", 0.0, 0.0, 0.5449], ["N", 0.1667, 0.3333, 0.5449], ["N", 0.3333, 0.6667, 0.5449], ["N", 0.3333, 0.1667, 0.5449], ["N", 0.5, 0.5, 0.5449], ["N", 0.6667, 0.8333, 0.5449], ["N", 0.5, 0.0, 0.5449], ["N", 0.6667, 0.3333, 0.5449], ["N", 0.8333, 0.6667, 0.5449], ["N", 0.8333, 0.1667, 0.5449], ["Ga", 0.0, 0.5, 0.5019], ["Ga", 0.1667, 0.8333, 0.5019], ["Ga", 0.0, 0.0, 0.5019], ["Ga", 0.1667, 0.3333, 0.5019], ["Ga", 0.3333, 0.6667, 0.5019], ["Ga", 0.3333, 0.1667, 0.5019], ["Ga", 0.5, 0.5, 0.5019], ["Ga", 0.6667, 0.8333, 0.5019], ["Ga", 0.5, 0.0, 0.5019], ["Ga", 0.6667, 0.3333, 0.5019], ["Ga", 0.8333, 0.6667, 0.5019], ["Ga", 0.8333, 0.1667, 0.5019], ["N", 0.1667, 0.6667, 0.4879], ["N", 0.3333, 1.0, 0.4879], ["N", 0.1667, 0.1667, 0.4879], ["N", 0.3333, 0.5, 0.4879], ["N", 0.5, 0.8333, 0.4879], ["N", 0.5, 0.3333, 0.4879], ["N", 0.6667, 0.6667, 0.4879], ["N", 0.8333, 1.0, 0.4879], ["N", 0.6667, 0.1667, 0.4879], ["N", 0.8333, 0.5, 0.4879], ["N", 0.0, 0.8333, 0.4879], ["N", 1.0, 0.3333, 0.4879], ["Ga", 0.1667, 0.6667, 0.4449], ["Ga", 0.3333, 1.0, 0.4449], ["Ga", 0.1667, 0.1667, 0.4449], ["Ga", 0.3333, 0.5, 0.4449], ["Ga", 0.5, 0.8333, 0.4449], ["Ga", 0.5, 0.3333, 0.4449], ["Ga", 0.6667, 0.6667, 0.4449], ["Ga", 0.8333, 1.0, 0.4449], ["Ga", 0.6667, 0.1667, 0.4449], ["Ga", 0.8333, 0.5, 0.4449], ["Ga", 0.0, 0.8333, 0.4449], ["Ga", 1.0, 0.3333, 0.4449], ["N", 0.0, 0.5, 0.4309], ["N", 0.1667, 0.8333, 0.4309], ["N", 0.0, 0.0, 0.4309], ["N", 0.1667, 0.3333, 0.4309], ["N", 0.3333, 0.6667, 0.4309], ["N", 0.3333, 0.1667, 0.4309], ["N", 0.5, 0.5, 0.4309], ["N", 0.6667, 0.8333, 0.4309], ["N", 0.5, 0.0, 0.4309], ["N", 0.6667, 0.3333, 0.4309], ["N", 0.8333, 0.6667, 0.4309], ["N", 0.8333, 0.1667, 0.4309], ["Ga", 0.0, 0.5, 0.3879], ["Ga", 0.1667, 0.8333, 0.3879], ["Ga", 0.0, 0.0, 0.3879], ["Ga", 0.1667, 0.3333, 0.3879], ["Ga", 0.3333, 0.6667, 0.3879], ["Ga", 0.3333, 0.1667, 0.3879], ["Ga", 0.5, 0.5, 0.3879], ["Ga", 0.6667, 0.8333, 0.3879], ["Ga", 0.5, 0.0, 0.3879], ["Ga", 0.6667, 0.3333, 0.3879], ["Ga", 0.8333, 0.6667, 0.3879], ["Ga", 0.8333, 0.1667, 0.3879], ["N", 0.1667, 0.6667, 0.3738], ["N", 0.3333, 1.0, 0.3738], ["N", 0.1667, 0.1667, 0.3738], ["N", 0.3333, 0.5, 0.3738], ["N", 0.5, 0.8333, 0.3738], ["N", 0.5, 0.3333, 0.3738], ["N", 0.6667, 0.6667, 0.3738], ["N", 0.8333, 1.0, 0.3738], ["N", 0.6667, 0.1667, 0.3738], ["N", 0.8333, 0.5, 0.3738], ["N", 0.0, 0.8333, 0.3738], ["N", 1.0, 0.3333, 0.3738], ["H", 0.3333, 1.0, 0.3514], ["H", 0.1667, 0.1667, 0.3514], ["H", 0.3333, 0.5, 0.3514], ["H", 0.5, 0.8333, 0.3514], ["H", 0.6667, 0.6667, 0.3514], ["H", 0.6667, 0.1667, 0.3514], ["H", 0.8333, 0.5, 0.3514], ["H", 0.0, 0.8333, 0.3514], ["H", 1.0, 0.3333, 0.3514], ["Ga", 0.9989, 0.501, 0.0021], ["Ga", 0.1631, 0.8391, 0.998], ["Ga", 0.9982, 0.9991, 0.9999], ["Ga", 0.1606, 0.3321, 0.0018], ["Ga", 0.336, 0.6661, 0.0004], ["Ga", 0.3367, 0.1706, 0.9998], ["Ga", 0.4921, 0.4958, 0.0013], ["Ga", 0.6661, 0.8376, 0.0023], ["Ga", 0.4933, 0.9982, 0.9993], ["Ga", 0.667, 0.3384, 0.0003], ["Ga", 0.8201, 0.6641, 0.9979], ["Ga", 0.8352, 0.1691, 0.0012], ["N", 0.1694, 0.6736, 0.0123], ["N", 0.3299, 0.0013, 0.0139], ["N", 0.1666, 0.1655, 0.0133], ["N", 0.3282, 0.4985, 0.0152], ["N", 0.4993, 0.8373, 0.0147], ["N", 0.4987, 0.334, 0.0155], ["N", 0.6579, 0.6652, 0.0144], ["N", 0.835, 0.0025, 0.0152], ["N", 0.6635, 0.1664, 0.0122], ["N", 0.8327, 0.5058, 0.0141], ["N", 0.9922, 0.8284, 0.0128], ["N", 0.9976, 0.3335, 0.0165], ["Ga", 0.1676, 0.6685, 0.0562], ["Ga", 0.3327, 0.0001, 0.0566], ["Ga", 0.167, 0.1663, 0.0566], ["Ga", 0.3329, 0.5, 0.0575], ["Ga", 0.5, 0.8342, 0.0572], ["Ga", 0.4996, 0.3332, 0.0574], ["Ga", 0.6658, 0.6661, 0.057], ["Ga", 0.8342, 0.0007, 0.0574], ["Ga", 0.6659, 0.1664, 0.0562], ["Ga", 0.8331, 0.5014, 0.0568], ["Ga", 0.9986, 0.8319, 0.0561], ["Ga", 0.9998, 0.3331, 0.0581], ["N", 0.0, 0.5, 0.0711], ["N", 0.1667, 0.8333, 0.0711], ["N", 0.0, 0.0, 0.0711], ["N", 0.1667, 0.3333, 0.0711], ["N", 0.3333, 0.6667, 0.0711], ["N", 0.3333, 0.1667, 0.0711], ["N", 0.5, 0.5, 0.0711], ["N", 0.6667, 0.8333, 0.0711], ["N", 0.5, 0.0, 0.0711], ["N", 0.6667, 0.3333, 0.0711], ["N", 0.8333, 0.6667, 0.0711], ["N", 0.8333, 0.1667, 0.0711], ["Ga", 0.0, 0.5, 0.114], ["Ga", 0.1667, 0.8333, 0.114], ["Ga", 0.0, 0.0, 0.114], ["Ga", 0.1667, 0.3333, 0.114], ["Ga", 0.3333, 0.6667, 0.114], ["Ga", 0.3333, 0.1667, 0.114], ["Ga", 0.5, 0.5, 0.114], ["Ga", 0.6667, 0.8333, 0.114], ["Ga", 0.5, 0.0, 0.114], ["Ga", 0.6667, 0.3333, 0.114], ["Ga", 0.8333, 0.6667, 0.114], ["Ga", 0.8333, 0.1667, 0.114], ["N", 0.1667, 0.6667, 0.1281], ["N", 0.3333, 1.0, 0.1281], ["N", 0.1667, 0.1667, 0.1281], ["N", 0.3333, 0.5, 0.1281], ["N", 0.5, 0.8333, 0.1281], ["N", 0.5, 0.3333, 0.1281], ["N", 0.6667, 0.6667, 0.1281], ["N", 0.8333, 1.0, 0.1281], ["N", 0.6667, 0.1667, 0.1281], ["N", 0.8333, 0.5, 0.1281], ["N", 0.0, 0.8333, 0.1281], ["N", 1.0, 0.3333, 0.1281], ["Ga", 0.1667, 0.6667, 0.171], ["Ga", 0.3333, 1.0, 0.171], ["Ga", 0.1667, 0.1667, 0.171], ["Ga", 0.3333, 0.5, 0.171], ["Ga", 0.5, 0.8333, 0.171], ["Ga", 0.5, 0.3333, 0.171], ["Ga", 0.6667, 0.6667, 0.171], ["Ga", 0.8333, 1.0, 0.171], ["Ga", 0.6667, 0.1667, 0.171], ["Ga", 0.8333, 0.5, 0.171], ["Ga", 0.0, 0.8333, 0.171], ["Ga", 1.0, 0.3333, 0.171], ["N", 0.0, 0.5, 0.1851], ["N", 0.1667, 0.8333, 0.1851], ["N", 0.0, 0.0, 0.1851], ["N", 0.1667, 0.3333, 0.1851], ["N", 0.3333, 0.6667, 0.1851], ["N", 0.3333, 0.1667, 0.1851], ["N", 0.5, 0.5, 0.1851], ["N", 0.6667, 0.8333, 0.1851], ["N", 0.5, 0.0, 0.1851], ["N", 0.6667, 0.3333, 0.1851], ["N", 0.8333, 0.6667, 0.1851], ["N", 0.8333, 0.1667, 0.1851], ["Ga", 0.0, 0.5, 0.2281], ["Ga", 0.1667, 0.8333, 0.2281], ["Ga", 0.0, 0.0, 0.2281], ["Ga", 0.1667, 0.3333, 0.2281], ["Ga", 0.3333, 0.6667, 0.2281], ["Ga", 0.3333, 0.1667, 0.2281], ["Ga", 0.5, 0.5, 0.2281], ["Ga", 0.6667, 0.8333, 0.2281], ["Ga", 0.5, 0.0, 0.2281], ["Ga", 0.6667, 0.3333, 0.2281], ["Ga", 0.8333, 0.6667, 0.2281], ["Ga", 0.8333, 0.1667, 0.2281], ["N", 0.1667, 0.6667, 0.2421], ["N", 0.3333, 1.0, 0.2421], ["N", 0.1667, 0.1667, 0.2421], ["N", 0.3333, 0.5, 0.2421], ["N", 0.5, 0.8333, 0.2421], ["N", 0.5, 0.3333, 0.2421], ["N", 0.6667, 0.6667, 0.2421], ["N", 0.8333, 1.0, 0.2421], ["N", 0.6667, 0.1667, 0.2421], ["N", 0.8333, 0.5, 0.2421], ["N", 0.0, 0.8333, 0.2421], ["N", 1.0, 0.3333, 0.2421], ["H", 0.3333, 1.0, 0.2645], ["H", 0.1667, 0.1667, 0.2645], ["H", 0.3333, 0.5, 0.2645], ["H", 0.5, 0.8333, 0.2645], ["H", 0.6667, 0.6667, 0.2645], ["H", 0.6667, 0.1667, 0.2645], ["H", 0.8333, 0.5, 0.2645], ["H", 0.0, 0.8333, 0.2645], ["H", 1.0, 0.3333, 0.2645], ["O", 0.1516, 0.6571, 0.7425], ["Be", 0.269, 0.9095, 0.8382], ["Be", 0.6775, 0.8091, 0.891], ["O", 0.942, 0.304, 0.8585], ["O", 0.3831, 0.7661, 0.9149], ["Be", 0.0847, 0.1365, 0.7306], ["Be", 0.0222, 0.0588, 0.777], ["O", 0.4848, 0.919, 0.7648], ["O", 0.8084, 0.9604, 0.906], ["O", 0.1143, 0.2126, 0.761], ["O", 0.4465, 0.4481, 0.9614], ["O", 0.3749, 0.0653, 0.8417], ["O", 0.9436, 0.1203, 0.7122], ["Be", 0.2228, 0.3648, 0.7583], ["Be", 0.7205, 0.7693, 0.722], ["Be", 0.5747, 0.5338, 0.8012], ["Be", 0.51, 0.097, 0.828], ["Be", 0.1138, 0.3199, 0.8015], ["Be", 0.0062, 0.3194, 0.8902], ["Be", 0.4842, 0.5792, 0.7433], ["Be", 0.5311, 0.8267, 0.7475], ["O", 0.2132, 0.1949, 0.7083], ["O", 0.4006, 0.7193, 0.6548], ["Be", 0.1424, 0.8226, 0.6841], ["O", 0.1058, 0.5558, 0.8196], ["O", 0.8486, 0.4241, 0.8253], ["Be", 0.3038, 0.5581, 0.7157], ["Be", 0.7648, 0.7003, 0.8422], ["O", 0.9716, 0.3574, 0.9185], ["Be", 0.6282, 0.9538, 0.8493], ["O", 0.7803, 0.7736, 0.8715], ["O", 0.9615, 0.4166, 0.7044], ["O", 0.163, 0.887, 0.9578], ["O", 0.1485, 0.0466, 0.8626], ["Be", 0.5059, 0.3394, 0.9504], ["Ga", 0.9419, 0.9466, 0.8808], ["Be", 0.4789, 0.0042, 0.7053], ["O", 0.3397, 0.192, 0.6584], ["O", 0.2971, 0.8367, 0.8116], ["O", 0.8757, 0.6874, 0.8229], ["O", 0.1357, 0.9522, 0.6916], ["Be", 0.0136, 0.9108, 0.7141], ["O", 0.6537, 0.3716, 0.962], ["Be", 0.4134, 0.7811, 0.8828], ["O", 0.8818, 0.0417, 0.7877], ["Be", 0.8277, 0.9904, 0.8186], ["Be", 0.8224, 0.5366, 0.809], ["Be", 0.3513, 0.0935, 0.7444], ["O", 0.0265, 0.7704, 0.7748], ["O", 0.4489, 0.1108, 0.7192], ["O", 0.8564, 0.8142, 0.7019], ["O", 0.667, 0.9033, 0.8214], ["Be", 0.5032, 0.5165, 0.921], ["Be", 0.8598, 0.5027, 0.89], ["O", 0.4081, 0.6889, 0.7345], ["Be", 0.8695, 0.1713, 0.7805], ["Be", 0.9951, 0.4818, 0.8446], ["Be", 0.8283, 0.8546, 0.6665], ["O", 0.1547, 0.341, 0.9613], ["Be", 0.4089, 0.8161, 0.9462], ["O", 0.3535, 0.469, 0.8604], ["O", 0.7595, 0.6491, 0.9582], ["O", 0.8244, 0.7087, 0.6533], ["O", 0.5438, 0.1492, 0.7951], ["Be", 0.6844, 0.7267, 0.9467], ["O", 0.8248, 0.1629, 0.6552], ["Be", 0.414, 0.6508, 0.9274], ["O", 0.675, 0.2843, 0.6581], ["O", 0.5079, 0.5864, 0.7764], ["Be", 0.2989, 0.414, 0.9485], ["Be", 0.5282, 0.27, 0.7262], ["O", 0.9639, 0.0009, 0.6557], ["Be", 0.5968, 0.0738, 0.7728], ["O", 0.8744, 0.173, 0.9614], ["Be", 0.0981, 0.0782, 0.8317], ["Be", 0.3761, 0.5578, 0.7929], ["O", 0.5455, 0.9924, 0.6522], ["O", 0.9262, 0.0437, 0.8468], ["O", 0.6764, 0.4675, 0.7896], ["O", 0.2851, 0.6774, 0.8628], ["Be", 0.571, 0.7438, 0.8214], ["Be", 0.9407, 0.4634, 0.9338], ["O", 0.34, 0.4792, 0.9171], ["O", 0.2054, 0.7983, 0.6562], ["Ga", 0.3337, 0.0222, 0.9394], ["O", 0.0193, 0.6898, 0.6989], ["Be", 0.5706, 0.3564, 0.8878], ["Be", 0.0765, 0.4497, 0.676], ["O", 0.6306, 0.0976, 0.8461], ["O", 0.572, 0.426, 0.9179], ["O", 0.2764, 0.9737, 0.7648], ["Be", 0.3455, 0.5895, 0.8489], ["O", 0.2082, 0.5801, 0.6932], ["O", 0.4878, 0.3577, 0.7031], ["Be", 0.2954, 0.7397, 0.6748], ["O", 0.3167, 0.038, 0.9007], ["Be", 0.3001, 0.7498, 0.7299], ["Be", 0.8846, 0.6872, 0.6896], ["Be", 0.9834, 0.806, 0.8038], ["Be", 0.0483, 0.9076, 0.941], ["O", 0.173, 0.8288, 0.8639], ["O", 0.5653, 0.8398, 0.873], ["O", 0.6932, 0.856, 0.9621], ["O", 0.6772, 0.3874, 0.7356], ["O", 0.9925, 0.4593, 0.9642], ["O", 0.6778, 0.8729, 0.7345], ["Be", 0.7322, 0.5057, 0.9408], ["O", 0.9681, 0.306, 0.7949], ["Be", 0.0675, 0.5825, 0.7127], ["O", 0.4455, 0.3794, 0.8141], ["Be", 0.0064, 0.3275, 0.9508], ["Be", 0.3482, 0.3164, 0.7212], ["O", 0.9854, 0.9827, 0.9591], ["O", 0.7449, 0.1444, 0.7602], ["Be", 0.2647, 0.3945, 0.8877], ["O", 0.9122, 0.5102, 0.7745], ["Be", 0.4005, 0.3707, 0.8463], ["O", 0.8607, 0.531, 0.9225], ["Be", 0.5456, 0.8532, 0.6594], ["Ga", 0.7642, 0.2782, 0.8523], ["Ga", 0.8305, 0.4136, 0.6796], ["O", 0.3787, 0.186, 0.9592], ["Be", 0.6395, 0.4863, 0.7158], ["Be", 0.3496, 0.907, 0.7815], ["O", 0.4458, 0.9594, 0.9587], ["O", 0.407, 0.2529, 0.753], ["Be", 0.6724, 0.1259, 0.6671], ["O", 0.0359, 0.8953, 0.9079], ["O", 0.582, 0.681, 0.9195], ["Be", 0.3322, 0.1264, 0.8696], ["O", 0.6255, 0.6433, 0.8265], ["O", 0.6179, 0.6127, 0.7244], ["Ga", 0.498, 0.2887, 0.7891], ["Ga", 0.9744, 0.1607, 0.673], ["Be", 0.162, 0.9351, 0.8856], ["O", 0.3995, 0.6617, 0.8182], ["O", 0.137, 0.2378, 0.826], ["Be", 0.7609, 0.4498, 0.7632], ["Be", 0.0366, 0.2186, 0.8524], ["Ga", 0.7657, 0.0642, 0.7263], ["O", 0.5428, 0.4783, 0.6531], ["O", 0.0425, 0.9796, 0.7446], ["O", 0.0001, 0.557, 0.8738], ["Ga", 0.8438, 0.0114, 0.944], ["O", 0.7151, 0.3764, 0.8778], ["O", 0.1167, 0.3338, 0.6596], ["O", 0.068, 0.977, 0.8022], ["O", 0.6799, 0.8399, 0.6561], ["Be", 0.2333, 0.107, 0.6848], ["Be", 0.971, 0.4449, 0.7987], ["Be", 0.0405, 0.6505, 0.7639], ["O", 0.326, 0.4421, 0.731], ["Be", 0.6878, 0.5755, 0.6645], ["Be", 0.4605, 0.3348, 0.6701], ["O", 0.6441, 0.0717, 0.7002], ["O", 0.9865, 0.4889, 0.6536], ["O", 0.115, 0.2761, 0.8845], ["O", 0.2342, 0.4469, 0.785], ["Be", 0.1196, 0.9269, 0.7686], ["O", 0.7537, 0.5316, 0.6894], ["Be", 0.1453, 0.6844, 0.8702], ["O", 0.432, 0.2907, 0.8706], ["O", 0.353, 0.8496, 0.7028], ["O", 0.3851, 0.6789, 0.9615], ["Be", 0.2578, 0.6858, 0.8213]]}, "definitions": "The barrier for holes is the channel's valence edge less the insulator's, and that for electrons is the insulator's conduction edge less the channel's. By our own rule, the glass's valence edge passes over one filled level for every 20 anions, which in oxides usually puts it 0.2 to 0.7 eV under the highest, and with nitrogen can put it further. Its conduction edge passes over up to as many empty levels that are spread over fewer than ten atoms.", "run_times": ["r²SCAN and HSE06 on the channel's crystal (4 atoms): 11 s on 16 vCPUs (Intel Xeon).", "melt, quench and vibrations of the glass with PET-MAD, 6 runs (156 atoms): 3,368 to 5,011 s each on 4 vCPUs (AMD EPYC).", "r²SCAN relaxation of the glass in the DFT code, 6 runs (156 atoms): 132 to 543 s each on 16 vCPUs (AMD EPYC, Intel Xeon).", "levels of the glass in the DFT code, once with HSE06 and twice with dielectric-dependent PBE0, 6 runs (156 atoms): 239 to 537 s each on 16 vCPUs (AMD EPYC, Intel Xeon).", "melt and quench of the insulator on the channel with PET-MAD, 10 runs (333 atoms): 905 to 2,586 s each on 16 vCPUs (AMD EPYC, Intel Xeon).", "r²SCAN relaxation of the stack in the DFT code, 10 runs (423 atoms): 280 to 641 s each on 16 vCPUs (AMD EPYC, Intel Xeon)."]}